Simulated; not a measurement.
{"formula": "AgCd2TeO6", "space_group": "P1", "property": "electric field gradients and quadrupole couplings", "method": {"name": "r²SCAN", "program": "dft", "known_error": "In our tests on 74 crystals, none a known magnet or with a U, 83 quadrupole couplings lay typically 10% from the measured ones, but small ones can be far off, and in four salts with nearly degenerate d orbitals Fe's Mössbauer splittings were mostly 1.6 to 3 times too large."}, "notes": ["The gradients are for atoms at rest. Vzz is the tensor's principal value of largest size. A coupling is the size of eQVzz/h, for the isotope's tabulated quadrupole moment Q (Stone, IAEA, INDC(NDS)-0833, 2021). A site's number counts its element's sites in the structure's order.", "Spin–orbit coupling is left out, which can move the gradients at and beside Te. In our tests it moved some heavy elements' by next to nothing, and Bi's in Bi₂Se₃ by over half.", "The gradients are those of the magnetic state, whose order, uneven filling of the orbitals or slight distortion can give a site a gradient or an asymmetry that the structure's symmetry forbids. Where it makes a site's atoms differ, the largest is given. An NQR line leaves out the hyperfine field of that order, which would split it.", "The remaining notes are on the crystal's structure and ground state.", "r²SCAN can choose the wrong magnetic order, or give one to a crystal that really has none."], "caution": "Some of these results are doubtful; see the notes after them.", "structure": {"cell": {"a": 5.366, "b": 5.542, "c": 5.72, "alpha": 116.54, "beta": 117.32, "gamma": 90.05}, "sites": [["Ag", "1a", 0, 0, 0], ["Cd", "1a", 0.2731, 0.8158, 0.5265], ["Cd", "1a", 0.7669, 0.3439, 0.543], ["Te", "1a", 0.4911, 0.4769, 0.9799], ["O", "1a", 0.1671, 0.2451, 0.5713], ["O", "1a", 0.248, 0.7046, 0.0883], ["O", "1a", 0.3863, 0.2288, 0.0961], ["O", "1a", 0.6066, 0.6946, 0.8382], ["O", "1a", 0.6936, 0.2069, 0.8232], ["O", "1a", 0.8189, 0.6689, 0.3835]], "relaxed_in": "r²SCAN", "starting_structure": "a calculated one from the Alexandria database"}, "values": {"sites": {"Ag": {"Vzz_1e21_V_per_m2": -6.26, "asymmetry": 0.37}, "Cd1": {"Vzz_1e21_V_per_m2": 6.81, "asymmetry": 0.86}, "Cd2": {"Vzz_1e21_V_per_m2": 13.5, "asymmetry": 0.21}, "Te": {"Vzz_1e21_V_per_m2": -7.63, "asymmetry": 0.13}, "O1": {"Vzz_1e21_V_per_m2": 10.5, "asymmetry": 0.5, "Vzz_axis": "towards a neighbouring Te", "isotope": "17O", "quadrupole_coupling_size_MHz": 6.49, "highest_NQR_line_MHz": 1.86}, "O2": {"Vzz_1e21_V_per_m2": 12.1, "asymmetry": 0.63, "Vzz_axis": "towards a neighbouring Te", "isotope": "17O", "quadrupole_coupling_size_MHz": 7.52, "highest_NQR_line_MHz": 2.11}, "O3": {"Vzz_1e21_V_per_m2": 10.6, "asymmetry": 0.83, "Vzz_axis": "at 13° to its shortest bond (to Te)", "isotope": "17O", "quadrupole_coupling_size_MHz": 6.59, "highest_NQR_line_MHz": 1.79}, "O4": {"Vzz_1e21_V_per_m2": 10.6, "asymmetry": 0.52, "Vzz_axis": "towards a neighbouring Te", "isotope": "17O", "quadrupole_coupling_size_MHz": 6.58, "highest_NQR_line_MHz": 1.88}, "O5": {"Vzz_1e21_V_per_m2": 9.43, "asymmetry": 0.68, "Vzz_axis": "at 12° to its shortest bond (to Te)", "isotope": "17O", "quadrupole_coupling_size_MHz": 5.84, "highest_NQR_line_MHz": 1.63}, "O6": {"Vzz_1e21_V_per_m2": 12.2, "asymmetry": 0.35, "Vzz_axis": "towards a neighbouring Te", "isotope": "17O", "quadrupole_coupling_size_MHz": 7.53, "highest_NQR_line_MHz": 2.21}}}, "ground_state": {"method": "r²SCAN", "program": "dft", "energy_above_hull_meV_per_atom": 49, "magnetic_order": "antiferromagnetic"}, "notes_on_the_results": {"notes": ["By Löwdin's projections, O2's p orbital along the axis of Vzz holds 1.50 electrons, and the two across it 1.83 each on average; O3's p orbital along the axis of Vzz holds 1.52 electrons, and the two across it 1.81 each on average; O6's p orbital along the axis of Vzz holds 1.51 electrons, and the two across it 1.83 each on average. These counts move charge from anions to cations, so they compare only between sites with like neighbours, and to about 0.03 electron. In our tests such counts followed large changes of a gradient, but not always those of about 10%.", "Where the asymmetry is near 1, Vzz's sign and axis say little.", "The remaining notes are on the crystal's structure and ground state.", "Without a U, the gap in r²SCAN of a compound with moments on an open d shell can be several times too narrow."]}, "run_times": {"this_property": ["r²SCAN single point with electric field gradients (20 atoms, 168 k-points, spin-polarised): 2.9 min on 16 vCPUs (Intel Xeon).", "r²SCAN single point (20 atoms, 168 k-points, spin-polarised): 3.3 min on 16 vCPUs (Intel Xeon).", "Together these used 99 vCPU-minutes."]}}